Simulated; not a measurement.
{"property": "formation energy and charge levels of a defect in a 2D semiconductor or insulator", "host": "monolayer MoS₂ (2H) under 4% biaxial tension", "formula": "MoS2", "defect": "an interstitial of Mo inside the layer", "symbol": "Mo_i", "series": ["Interstitials in monolayer MoS₂ under 4% biaxial tension, with what is put in changing", "Mo_i in monolayer MoS₂, with the biaxial strain changing"], "method": "Plane-wave PAW DFT in our DFT code, on a free-standing monolayer that repeats only in its plane, with no symmetry and no vibrations. r²SCAN+rVV10 made 89 rough relaxations in a cell of 48 sites at one k-point, from different sites, remade bonds, random moves and net spins, and from the lowest neutral shapes among 120 relaxations in the learned potential PET-MAD and in another. r²SCAN+rVV10 relaxed the lowest few at each charge in the main cell of 108 sites at Γ, and HSE06, which has no dispersion here, relaxed the lowest few of those, and each charge's shape at the next. r²SCAN+rVV10 also tried HSE06's lowest. rev-vdW-DF2 relaxed only r²SCAN+rVV10's lowest, or failing that HSE06's. Each of these three functionals has its own lattice, which is strained and held. Forces were brought under 0.025 eV/Å. The charges from −2 to +2 were tried. The screened hybrid is a single point on HSE06's structure. It is r²SCAN with a share of exact exchange that follows the sheet's calculated screening, from 5% at short range to 100% at long range. Spin–orbit coupling is only in the values that name it, which are single points with any moment along the normal. Each listed charge's lowest state in the main cell was tested by our DFT code's search for lower electronic states. A charged cell is corrected to a lone defect by our own form of the dielectric-slab correction (after Komsa and others, Phys. Rev. X 4, 031044), with r²SCAN+rVV10's static polarisabilities and the far atoms' potentials.", "lab_check_and_known_error": "This kind missed its lab check for levels, sites and ionisation energies, and passed it for the type of doping. The levels were measured by tunnelling in Mo and W dichalcogenides on substrates, while these sheets are free, and are themselves uncertain by 0.1 to 0.35 eV. With spin–orbit shifts added, HSE06's one-electron levels missed 21 measured depths by 0.30 eV on average (14% of the gap, against a mark of 10%), mostly by being shallower, and ordered 87% of clearly different pairs rightly. Its charge transition levels missed 12 by 0.29 eV (15%), the screened hybrid's by 0.27 (14%), and both ordered only 55% rightly. HSE06 had the measured type of doping in 24 of 26 cases, and the site, shape or spin in 10 of 14, some of them measured on thicker crystals, and two hosts' ionisation energies missed by 3% on average. Before doubtful measurements were set aside those were 25 of 29, 10 of 15 and, for three hosts, 6%. No formation energy was checked against a measurement. In r²SCAN+rVV10, and mostly in Mo and W dichalcogenides, a cell about twice as large moved formation energies and levels by 0.02 eV on average (under 1% of the mean energy or gap), though a shallow carrier's can move by 0.2. In that functional VASP repeated 49 formation energies to 0.02 eV on average (0.7% of their mean size), and 99 levels to under 0.01 eV (0.3% of the gap). In 59 cases from across this kind, a search with three times the starts found an HSE06 state that was over 0.1 eV lower (4% of a typical gap) at 10 of 195 charges, by up to 0.85 eV, though at none in a Mo or W dichalcogenide.", "definitions": "A defect counts as named while its guests stay near their sites and no other atom leaves its own by most of a bond. Other defects of the same atoms, such as swaps, weren't searched in full. Charge transition levels are thermodynamic, between the lowest shapes and spins found at each charge, and include the weakly screened energy of charging a sheet in vacuum. Of the band gaps, only the screened hybrid's and G₀W₀'s have that energy too, so a level just beyond another method's edge (a negative depth) can be inside a free sheet's gap. The screened hybrid's depths can be a few tenths of an eV too large, as its gap is mostly wider than G₀W₀'s and lacks spin–orbit coupling. A substrate or a dielectric would narrow the gap, and make donors and acceptors shallower. A carrier spreads over the cell if its mean weight on the outer half of the atoms is over 60% of that on all. A charge that is only such a carrier isn't counted, and a method that doesn't hold a charge has no value for its levels. A defect that is positive at mid-gap acts as a donor, and one that is negative as an acceptor, while a neutral one may still be a deep trap. There two charges are given where a level lies within 0.1 eV, and a neutral defect's spread carrier counts as given up. The screening length is 2π times the in-plane polarisability. One-electron levels are Kohn–Sham eigenvalues above that method's valence band, aligned by the far atoms with no charge correction. They're among the ten bands on either side of the last filled one, less those that spread over the cell. Without spin or spin–orbit coupling each holds two electrons. HSE06's solid reservoirs have r²SCAN+rVV10's cells, which are scaled to its own minimum unless they hold layers, chains or molecules. In a limit that is rich in one of the host's elements, the monolayer sets the other's, and no further compound is considered. A method in which the monolayer is unstable against its elements has no such limits. Heights count from the bent sheet, and nearest atoms are in Å from the defect's middle, with z along the normal. Moments are Hirshfeld's. A small v is a vacancy.", "notes": ["In r²SCAN+rVV10 the level to the charge +2 lies well inside the valence band, and isn't listed.", "At the charge -1, r²SCAN+rVV10 didn't hold a further electron at the defect.", "In r²SCAN+rVV10 the level to the charge -2 lies well inside the conduction band, and isn't listed."], "host_values": {"lattice_constants_Å": {"HSE06": [3.276], "r²SCAN+rVV10": [3.299], "rev-vdW-DF2": [3.297]}, "bonds_in_HSE06_Å": {"Mo–S": [2.42]}, "band_gap_eV": {"HSE06": 1.29, "screened hybrid": 1.76, "r²SCAN+rVV10": 0.88, "rev-vdW-DF2": 0.9, "r²SCAN+rVV10 with spin–orbit coupling": 0.88}, "valence_band_from_the_vacuum_eV": {"HSE06": -6.16, "screened hybrid": -6.36, "r²SCAN+rVV10": -5.9, "rev-vdW-DF2": -5.94, "r²SCAN+rVV10 with spin–orbit coupling": -5.9}, "static_screening_length_in_r²SCAN+rVV10_Å": 46.4, "formation_energy_eV_per_formula_unit": {"HSE06": -2.77, "r²SCAN+rVV10": -2.63, "rev-vdW-DF2": -2.54}}, "formation_energy_when_neutral_eV": {"from bcc Mo": {"HSE06": 2.79, "r²SCAN+rVV10": 2.72, "rev-vdW-DF2": 2.83}, "Mo-rich": {"HSE06": 2.79, "r²SCAN+rVV10": 2.72, "rev-vdW-DF2": 2.83}, "S-rich": {"HSE06": 5.56, "r²SCAN+rVV10": 5.35, "rev-vdW-DF2": 5.37}}, "energy_released_as_the_free_neutral_atom_joins_the_sheet_eV": {"HSE06": 2.48, "r²SCAN+rVV10": 3.26, "rev-vdW-DF2": 3.93}, "charge_with_the_Fermi_level_at_mid_gap": {"HSE06": "0", "screened hybrid": "0", "r²SCAN+rVV10": "0", "rev-vdW-DF2": "0"}, "charges_stable_within_the_gap": {"HSE06": [1, 0], "screened hybrid": [1, 0]}, "charge_transition_levels": [{"transition": "(+1/0)", "from_the_vacuum_eV": {"HSE06": -5.97, "screened hybrid": -5.95, "r²SCAN+rVV10": -5.95, "rev-vdW-DF2": -6.0, "r²SCAN+rVV10 with spin–orbit coupling": -5.95}, "above_the_valence_band_eV": {"HSE06": 0.18, "screened hybrid": 0.41, "r²SCAN+rVV10": -0.04, "rev-vdW-DF2": -0.06, "r²SCAN+rVV10 with spin–orbit coupling": -0.05}, "below_the_conduction_band_eV": {"HSE06": 1.1, "screened hybrid": 1.35, "r²SCAN+rVV10": 0.92, "rev-vdW-DF2": 0.97, "r²SCAN+rVV10 with spin–orbit coupling": 0.92}}], "agreement_of_the_methods": "HSE06, r²SCAN+rVV10 and rev-vdW-DF2 agree on the sign of the formation energy from the elements, and span 0.11 eV, or 4% of the largest. HSE06, screened hybrid, r²SCAN+rVV10 and rev-vdW-DF2 agree on its charge at mid-gap. From the vacuum, the 4 functionals' (+1/0) levels span 0.05 eV, or 4% of HSE06's gap.", "states": [{"charge": 1, "method": "HSE06", "net_spin_μB": 1, "structure": "One Mo lies 1.07 Å along the normal from a site of Mo, with 7 Mo at 2.13 and 3.56 (×6) Å and 3 S at 2.32 Å. From it, that site's other neighbours are 3 S at 3.51 Å. One Mo lies 1.07 Å along the normal from a site of Mo, with 7 Mo at 2.13 and 3.56 (×6) Å and 3 S at 2.32 Å.", "largest_moments_μB": ["Mo 0.17", "Mo 0.17", "Mo 0.17", "Mo 0.17", "Mo 0.17", "Mo 0.17"], "Bader_charges_e": ["Mo +1.03", "Mo +1.03"], "one_electron_levels_in_the_gap_eV": {"HSE06": ["0.07: up, filled, 66% on Mo, 34% on S", "0.68: down, empty, 68% on Mo, 32% on S"], "r²SCAN+rVV10 with spin–orbit coupling": ["0.03: filled", "0.31: empty"]}, "charge_correction_eV": 0.75, "nearest_atoms": ["Mo 0.00 0.00 -1.07", "Mo 0.00 0.00 1.06", "S 0.00 2.25 1.63", "S 0.00 2.25 -1.63", "S 1.95 -1.12 1.63", "S 1.95 -1.12 -1.63", "S -1.95 -1.12 1.63", "S -1.95 -1.12 -1.63", "Mo -3.39 -0.02 0.00", "Mo -1.72 -2.93 0.00", "Mo -1.68 2.95 0.00", "Mo 1.71 -2.93 0.00", "Mo 3.39 -0.02 0.00", "Mo 1.68 2.95 0.00"]}, {"charge": 0, "method": "HSE06", "net_spin_μB": 0, "structure": "One Mo lies 1.07 Å along the normal from a site of Mo, with 7 Mo at 2.14 and 3.56 (×6) Å and 3 S at 2.31 Å. From it, that site's other neighbours are 3 S at 3.52 Å. One Mo lies 1.07 Å along the normal from a site of Mo, with 7 Mo at 2.14 and 3.56 (×6) Å and 3 S at 2.31 Å.", "Bader_charges_e": ["Mo +1.05", "Mo +1.05"], "one_electron_levels_in_the_gap_eV": {"HSE06": ["0.33: filled, 67% on Mo, 33% on S"], "r²SCAN+rVV10 with spin–orbit coupling": ["0.25 (×2): filled"]}, "nearest_atoms": ["Mo 0.00 0.00 -1.07", "Mo 0.00 0.00 1.06", "S 1.94 -1.12 1.64", "S 1.94 -1.12 -1.65", "S 0.00 2.24 1.64", "S 0.00 2.24 -1.65", "S -1.94 -1.12 1.64", "S -1.94 -1.12 -1.64", "Mo -3.40 0.00 0.00", "Mo -1.70 -2.94 0.00", "Mo -1.70 2.94 0.00", "Mo 1.69 2.94 0.00", "Mo 1.70 -2.94 0.00", "Mo 3.39 -0.01 0.00"]}], "lowest_neutral_shapes_of_the_search": [{"method": "r²SCAN+rVV10, roughly, in the small cell", "above_the_lowest_eV": 0.0, "net_spin_μB": 0, "structure": "One Mo lies 1.08 Å along the normal from a site of Mo, with 7 Mo at 2.17 and 3.56 (×6) Å and 3 S at 2.31 Å. From it, that site's other neighbours are 3 S at 3.54 Å. One Mo lies 1.08 Å along the normal from a site of Mo, with 7 Mo at 2.17 and 3.56 (×6) Å and 3 S at 2.31 Å."}, {"method": "r²SCAN+rVV10, roughly, in the small cell", "above_the_lowest_eV": 1.33, "net_spin_μB": 0, "structure": "One Mo lies in the sheet's middle plane, in a hollow, with 6 S at 2.39 (×2), 2.49 (×2) and 2.59 (×2) Å and 3 Mo at 2.51 (×2) and 2.65 Å. One Mo lies in the sheet's middle plane, in a hollow, with 6 S at 2.40 (×2), 2.48 (×2) and 2.58 (×2) Å and 3 Mo at 2.50 (×2) and 2.65 Å. A site of Mo is empty, and around it S–S is 3.03, 3.05, 3.11, 3.58 (×2) and 3.67 (×4) Å, against 3.04 and 3.30 Å in the perfect sheet."}, {"method": "r²SCAN+rVV10, roughly, in the small cell", "above_the_lowest_eV": 1.65, "net_spin_μB": 2, "structure": "One Mo lies in the sheet's middle plane, in a hollow, with 3 Mo at 2.44 Å and 6 S at 2.44 Å. Of the host's atoms, these have drawn together: Mo–Mo from 3.30 to 2.88 Å (×2), Mo–Mo from 3.30 to 2.91 Å (×2) and Mo–Mo from 3.30 to 2.92 Å (×2)."}, {"method": "r²SCAN+rVV10, roughly, in the small cell", "above_the_lowest_eV": 1.68, "net_spin_μB": 2, "structure": "One Mo lies in the sheet's middle plane, in a hollow, with 6 S at 2.41 (×2), 2.45 (×2) and 2.49 (×2) Å and 3 Mo at 2.43 Å. Of the host's atoms, these have drawn together: Mo–Mo from 3.30 to 2.81 Å, Mo–Mo from 3.30 to 2.91 Å, Mo–Mo from 3.30 to 2.92 Å and Mo–Mo from 3.30 to 2.93 Å (×2). Of the host's atoms, these have drawn apart: Mo–S from 2.44 to 3.04 Å (×2)."}], "run_times": ["r²SCAN+rVV10 single point in our DFT code (48 atoms): 20 s on 4 vCPUs (AMD EPYC).", "r²SCAN+rVV10 rough relaxations of the search, up to eight in turn, in our DFT code, 15 runs (49 atoms): 57 to 1,607 s each on 4 vCPUs (AMD EPYC, Intel Xeon).", "relaxations with a learned potential, and not DFT (49 atoms): 12 s on one shared H100.", "relaxations with the learned potential PET-MAD, and not DFT (49 atoms): 141 s on 16 vCPUs (AMD EPYC).", "r²SCAN+rVV10 single point in our DFT code, 4 runs (108 to 109 atoms): 23 to 90 s each on 16 vCPUs (AMD EPYC, Intel Xeon).", "r²SCAN+rVV10 relaxation in our DFT code, 7 runs (109 atoms): 51 to 234 s each on 16 vCPUs (AMD EPYC, Intel Xeon).", "HSE06 single point in our DFT code (108 atoms): 11 s on one H200.", "HSE06 relaxation in our DFT code, 2 runs (109 atoms): 11 to 14 s each on one H100.", "HSE06 search for a lower electronic state in our DFT code, 2 runs (109 atoms): 32 to 63 s each on one H100.", "r²SCAN+rVV10 search for a lower electronic state in our DFT code, 2 runs (109 atoms): 258 to 877 s each on 16 vCPUs (AMD EPYC, Intel Xeon).", "screened hybrid single point in our DFT code (108 atoms): 22 s on one H200.", "screened hybrid single point with a search for a lower electronic state in our DFT code, 2 runs (109 atoms): 43 to 81 s each on one H100.", "rev-vdW-DF2 single point in our DFT code (108 atoms): 31 s on 16 vCPUs (AMD EPYC).", "rev-vdW-DF2 relaxation with a search for a lower electronic state in our DFT code, 2 runs (109 atoms): 94 to 307 s each on 16 vCPUs (Intel Xeon).", "r²SCAN+rVV10 spin–orbit single point in our DFT code (108 atoms): 16 s on one H200.", "r²SCAN+rVV10 spin–orbit single point with a search for a lower electronic state in our DFT code, 2 runs (109 atoms): 20 to 35 s each on one H100."]}